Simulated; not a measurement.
{"formula": "PuBr3·6H2O", "space_group": "P2/c", "property": "relaxed structure and formation energy", "method": {"name": "r²SCAN+rVV10", "program": "dft", "known_error": "On molecular and organic crystals with hydrogen in our tests, none with a Hubbard U, it put 14 formation energies 0.1 eV per atom below their measured enthalpies, and made volumes 5% too small, on average."}, "notes": ["The values with spin–orbit coupling rest on a further run, with no atom moved and the spins started along c. All the others leave it out. With Pa to Cm we haven't tested the coupling's effect on the formation energy against measurement, and it can differ much between functionals and between programs.", "The hull is built from a list of measured and predicted phases of these elements, in the same method. Most of those were relaxed by a learned potential and then loosely by DFT, which in a few left the potential's cell as it was.", "In our tests the cohesive energies of Th to Cm missed by up to 1 eV per atom.", "The density takes Pu's mass number as 244.", "The formation energy leaves out zero-point energy, which matters with so much hydrogen.", "The cohesive energy is relative to free atoms, and not to free molecules.", "A label such as O1 counts that element's sites, in the structure's order.", "Our list of phases has no other structure of this formula, so none was compared.", "A partly filled 5f shell has several states in r²SCAN, and a calculation can end in one that is up to 0.1 eV per atom above the lowest, with another gap and another ranking of the magnetic orders.", "The moments on plutonium are the spins alone, without the orbital moment, which opposes the spin and is usually as large or larger. The real moments on plutonium, and their order, may be quite different, or they may vanish. With five 5f electrons plutonium's real moment is about 1 μB at most, and with six it is zero, so a larger spin here doesn't mean a larger real moment.", "Plutonium has no stable isotope, so this crystal is radioactive.", "With spin–orbit coupling a gap in r²SCAN+rVV10 is usually too narrow, so it needn't be nearer the real one than the gap without.", "r²SCAN+rVV10 can choose the wrong magnetic order, or give one to a crystal that really has none."], "caution": "Some of these results are doubtful; see the notes after them.", "structure": {"cell": {"a": 8.138, "b": 6.692, "c": 12.533, "beta": 127.39}, "sites": [["Pu", "2e", 0, 0.1772, 0.25], ["O", "4g", 0.0559, 0.4318, 0.1372], ["O", "4g", 0.2676, 0.0661, 0.2271], ["O", "4g", 0.3321, 0.3175, 0.4363], ["H", "4g", 0.0279, 0.4455, 0.8947], ["H", "4g", 0.1949, 0.4757, 0.1716], ["H", "4g", 0.2502, 0.0957, 0.1441], ["H", "4g", 0.3304, 0.0661, 0.7536], ["H", "4g", 0.3707, 0.3436, 0.5256], ["H", "4g", 0.459, 0.2675, 0.4531], ["Br", "2f", 0.5, 0.6334, 0.25], ["Br", "4g", 0.2087, 0.161, 0.9507]], "relaxed_in": "r²SCAN+rVV10", "before_relaxation": {"source": "a measured one from the Crystallography Open Database", "space_group": "P2/c", "cell": {"a": 8.215, "b": 6.782, "c": 12.541, "beta": 127.04}, "sites": [["Pu", "2e", 0, 0.1592, 0.25], ["O", "4g", 0.0591, 0.4279, 0.1459], ["O", "4g", 0.2662, 0.0586, 0.2251], ["O", "4g", 0.3276, 0.3105, 0.4347], ["H", "4g", 0.022, 0.454, 0.893], ["H", "4g", 0.204, 0.444, 0.194], ["H", "4g", 0.262, 0.097, 0.149], ["H", "4g", 0.287, 0.08, 0.746], ["H", "4g", 0.359, 0.332, 0.523], ["H", "4g", 0.441, 0.25, 0.441], ["Br", "2f", 0.5, 0.631, 0.25], ["Br", "4g", 0.2085, 0.1653, 0.9491]]}}, "values": {"formation_energy_eV_per_atom": -1.26, "energy_above_hull_meV_per_atom": 0, "cohesive_energy_eV_per_atom": 3.68, "band_gap_eV": 0.95, "gap_is_direct": true, "least_direct_gap_eV": 0.95, "density_g_per_cm3": 3.62, "volume_Å3_per_atom": 12.33, "magnetic_order": "ferromagnetic", "kind_of_order_is_decided_in_this_method": false, "net_moment_μB_per_formula_unit": 5.0, "formation_energy_with_spin_orbit_eV_per_atom": -1.256, "band_gap_with_spin_orbit_eV": 0.63, "dimensions_of_bonding": 0, "is_polar": false, "nearest_neighbours_Å": {"O–H": 0.97, "H–Br": 2.24, "Pu–O": 2.43}, "neighbours": {"Pu": "6 O (2 at 2.43, 2 at 2.44 and 2 at 2.48 Å) and 2 Br at 3.02 Å", "O1, O2 and O3": "2 H at 0.97 to 0.98 Å (105° apart) and 1 Pu at 2.43 to 2.48 Å", "H1": "1 O at 0.98 Å, facing 1 Br at 2.24 Å (O–H···Br 176°)", "H2, H3, H4, H5 and H6": "1 O at 0.97 to 0.98 Å, facing 1 Br at 2.28 to 2.46 Å (O–H···Br 157 to 179°)", "Br1": "4 H (2 at 2.30 and 2 at 2.33 Å)", "Br2": "3 H (1 at 2.24, 1 at 2.28 and 1 at 2.31 Å) (bonded to other atoms) and 1 Pu at 3.02 Å"}, "lowest_mixture_of_other_formulas": [{"formula": "(H3O)Br·3H2O", "space_group": "P2_1", "share_of_atoms": 0.818, "formation_energy_eV_per_atom": -0.999, "structure_is_from": "the Materials Project"}, {"formula": "PuBr3", "space_group": "C2/m", "share_of_atoms": 0.104, "formation_energy_eV_per_atom": -1.936, "structure_is_from": "the Materials Project"}, {"formula": "PuO2", "space_group": "Fm-3m", "share_of_atoms": 0.058, "formation_energy_eV_per_atom": -3.627, "structure_is_from": "the Materials Project"}, {"formula": "H2", "space_group": "I4/mmm", "share_of_atoms": 0.019, "formation_energy_eV_per_atom": -0.004, "structure_is_from": "the Materials Project"}], "energy_above_that_mixture_meV_per_atom": -30}, "measured": ["Measured at 141 K: a = 8.215 Å, b = 6.782 Å, c = 12.541 Å and β = 127.04° (Gaunt et al., Inorganic Chemistry, 2008; COD 4305981). The relaxed volume is 2.8% smaller. In the measured cell, the relaxed fractional coordinates put every atom but H within 0.13 Å of its measured place, and every H within 0.33 Å. A measured place of H is often rough, above all where it was found with X-rays, which hardly see H and put it too near the atom that it is bonded to.", "Measured: density 3.47 g/cm³ (298 K, X-ray).", "Measured: volume 12.68 Å³/atom (141 K, diffraction)."], "notes_on_the_results": {"notes": ["DFT reaches this structure both by itself and after a learned potential has taken the relaxation's first steps. No distortion of lower symmetry was looked for, except any that an order of spins or orbitals brings, so the crystal may be unstable against one.", "The lowest orders that were compared lie within 1 meV per magnetic atom of each other, so in this method the crystal would order only below about 10 K, if at all, unless other pairs of spins couple more strongly.", "The strongest bonds, judged by their lengths, form separate PuO₆H₁₂Br₂ groups and single Br atoms, and the shortest contact between those is H–Br at 2.24 Å. That joins two of one kind of part, and not parts of different kinds. Between atoms other than H it is O–O at 3.11 Å.", "The formation energy is relative to distorted δ-Pu (not its usual form, antiferromagnetic in r²SCAN+rVV10, unlike the real metal), O₂ molecules, H₂ molecules and solid Br₂.", "The relaxed crystal is itself among the listed phases, and the Materials Project or the COD lists a sample in its space group.", "The magnetic order is undecided, since the lowest states are too close to rank with confidence.", "The band gap is direct, at Γ. Both edges of the gap belong to the majority spin. The valence bands are as high at the zone-boundary point k = (0.5, 0, 0), to within 0.01 eV. r²SCAN puts the filled 5f levels of plutonium too high and the empty ones too low, so the real gap may be much wider than r²SCAN's, as it was by 1.5 to 2 eV in our tests of three dioxides. Here k is in the reciprocal axes of the conventional cell."]}, "run_times": {"relaxation_and_ground_state": ["The learned potential PET-OMat, first guess at the structure, which DFT may not use (44 atoms): 18 s on 4 vCPUs (AMD EPYC).", "r²SCAN+rVV10 single point, 18 runs (spin-polarised): from 22 s (44 atoms, 24 k-points, light settings) to 73 s (88 atoms, 12 k-points, light settings) on 16 vCPUs, summing to 13 min.", "r²SCAN+rVV10 relaxation, 4 runs (44 atoms, spin-polarised): from 95 s (72 k-points, 2 steps) to 9.0 min (36 k-points, 13 steps) on 16 vCPUs, summing to 18 min.", "r²SCAN+rVV10 single point with band energies, 3 runs (44 atoms, spin-polarised): from 46 s (72 k-points, bands at 20 k-points) to 1.7 min (72 k-points, bands at 97 k-points) on 16 vCPUs, summing to 3.6 min.", "r²SCAN+rVV10+SOC single point with band energies, 2 runs (44 atoms, 24 k-points): 6.3 min (bands at 14 k-points) and 53 min (with a search for the band edges over many further k-points) on 16 vCPUs.", "Together these used 25 vCPU-hours."]}}